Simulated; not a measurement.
{"formula": "CdSiTeO6", "space_group": "P-31c", "property": "refractive index and optical absorption", "method": {"name": "r²SCAN by independent particles, moved to HSE06's gap, without excitons, local fields, phonons or spin–orbit coupling", "program": "dft", "known_error": "In our tests on 54 crystals with direct gaps over 1.2 eV, it missed the refractive index measured below the gap by 3% on average, while Abbe numbers were about a quarter too high, and absorption near the edge was often only half the measured."}, "notes": ["If p, d or f levels of Te form a band edge, spin–orbit coupling mixes them, which can brighten a weak or forbidden transition, though not one that parity forbids, and can shrink the spread between polarisations.", "The remaining notes are on the crystal's structure and ground state.", "The gap in r²SCAN is typically 20 to 30% too narrow, by our tests."], "values": {"refractive_index_at_long_wavelengths": 1.86, "electronic_permittivity": 3.47, "refractive_index_at_589_nm": 1.89, "refractive_index_at_589_nm_by_polarisation": {"across c": 1.92, "along c": 1.84}, "birefringence_at_long_wavelengths": 0.073, "birefringence_at_589_nm": 0.077, "abbe_number": 45, "onset_of_direct_absorption_at_1_per_μm_eV": 4.79, "onset_above_band_gap_eV": 0.41, "onset_of_direct_absorption_at_10_per_μm_eV": 5.69, "direct_absorption_at_589_nm_per_μm": 0, "efficiency_of_an_ideal_solar_cell_0.5_μm_thick_by_direct_absorption_percent": 0.0}, "structure": {"cell": {"a": 4.927, "c": 9.746}, "sites": [["Cd", "2b", 0, 0, 0], ["Si", "2c", "1/3", "2/3", 0.25], ["Te", "2d", "2/3", "1/3", 0.25], ["O", "12i", 0.0196, 0.3837, 0.145]], "relaxed_in": "r²SCAN", "starting_structure": "a calculated one from the Alexandria database"}, "ground_state": {"method": "r²SCAN", "program": "dft", "energy_above_hull_meV_per_atom": 19, "magnetic_order": "none"}, "notes_on_the_results": {"notes": ["Every transition is moved up by 1.09 eV, which makes the least direct gap 4.52 eV, as in HSE06. The band gap in HSE06 is 4.38 eV, and without phonons nothing is absorbed between the two.", "The transition across r²SCAN's least direct gap, at Γ, is forbidden or nearly so: its Kane energy 2|p|²/m is under 0.01 eV. The first transition at that point whose mean Kane energy is 1 eV or more lies 0.31 eV higher.", "Some polarisation reaches 1 per μm at 4.75 eV, and at 4.98 eV all of them do, a spread of 0.23 eV. By axis, it is first reached at 4.98 eV across c and 4.75 eV along c.", "Up to 12 eV, the mean ε₂, smoothed by 0.1 eV, has peaks of 2.6 at 6.4 eV, 3.7 at 9.9 eV and 4.6 at 11.4 eV.", "The onsets share the error of HSE06's gap. In our tests on crystals other than halides to which it gave 4 to 6 eV, HSE06 missed 14 measured band gaps by 0.4 eV on average, nearly always too narrow, and 28 edges of absorption by as much, either way."]}, "run_times": {"this_property": ["HSE06 single point with band energies (18 atoms, 32 k-points, bands at 2 k-points): 11 s on 16 vCPUs (AMD EPYC).", "r²SCAN single point with independent-particle optics (18 atoms, 108 k-points, 124 bands, k·p interpolation between the k-points): 62 s on 4 vCPUs (Intel Xeon).", "r²SCAN single point with independent-particle optics (18 atoms, 108 k-points, 1 k-point for the optics, 27 empty bands): 18 s on 4 vCPUs (Intel Xeon).", "Together these used 8.3 vCPU-minutes."]}}